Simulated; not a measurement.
{"formula": "N2S3O", "space_group": "Cc", "property": "relaxed structure and formation energy", "method": {"name": "r²SCAN+rVV10", "program": "dft", "known_error": "On crystals of molecules or chains in our tests, it missed measured formation enthalpies by 0.07 eV per atom and volumes by 3% on average. Its competing phases and elements may have used any of our builds. Put on one zero, their energies agreed within 0.13 meV per atom in nine of ten, but about one magnetic run in fifty ended in another state."}, "notes": ["A learned potential took the relaxation's first steps, and DFT finished it. No distortion of lower symmetry was looked for, except any that an order of spins or orbitals brings, so the crystal may be unstable against one.", "The hull is built from a list of measured and predicted phases of these elements, in the same method. Most of those were relaxed by a learned potential and then loosely by DFT, which in a few left the potential's cell as it was.", "The cohesive energy is relative to free atoms, and not to free molecules.", "A label such as N1 counts that element's sites, in the structure's order.", "Our list of phases has no other structure of this formula, so none was compared.", "In a crystal of molecules, the gap in r²SCAN+rVV10 was typically 35 to 45% narrower than by G₀W₀ in our tests."], "values": {"formation_energy_eV_per_atom": 0.103, "energy_above_hull_meV_per_atom": 386, "cohesive_energy_eV_per_atom": 3.51, "band_gap_eV": 2.33, "gap_is_direct": false, "least_direct_gap_eV": 2.42, "density_g_per_cm3": 2.14, "volume_Å3_per_atom": 18.09, "magnetic_order": "none", "dimensions_of_bonding": 0, "is_polar": true, "nearest_neighbours_Å": {"S–O": 1.48, "N–S": 1.56}, "neighbours": {"N1": "2 S at 1.56 and 1.62 Å (119° apart)", "N2": "2 S at 1.59 and 1.64 Å (119° apart)", "S1": "1 O at 1.48 Å, 1 N at 1.64 Å (O–S–N 109°) and 1 S at 2.27 Å", "S2": "2 N at 1.56 and 1.59 Å (108° apart)", "S3": "1 N at 1.62 Å and 1 S at 2.27 Å (N–S–S 96°)", "O": "1 S at 1.48 Å"}, "lowest_mixture_of_other_formulas": [{"formula": "S", "share_of_atoms": 0.417}, {"formula": "N2", "space_group": "P4_2/mnm", "share_of_atoms": 0.333, "formation_energy_eV_per_atom": -0.047, "structure_is_from": "the Materials Project"}, {"formula": "SO2", "space_group": "Aea2", "share_of_atoms": 0.25, "formation_energy_eV_per_atom": -1.067, "structure_is_from": "the Materials Project"}], "energy_above_that_mixture_meV_per_atom": 386}, "structure": {"cell": {"a": 7.597, "b": 9.022, "c": 7.106, "beta": 116.94}, "sites": [["N", "4a", 0, 0.1117, 0], ["N", "4a", 0.2435, 0.2828, 0.951], ["S", "4a", 0.1346, 0.4166, 0.014], ["S", "4a", 0.1475, 0.1223, 0.9026], ["S", "4a", 0.4761, 0.2468, 0.6272], ["O", "4a", 0.4749, 0.0199, 0.3193]], "relaxed_in": "r²SCAN+rVV10", "before_relaxation": {"source": "a measured one from the Crystallography Open Database", "space_group": "Cc", "cell": {"a": 7.617, "b": 9.23, "c": 7.05, "beta": 115.92}, "sites": [["N", "4a", 0, 0.115, 0], ["N", "4a", 0.2388, 0.2833, 0.9401], ["S", "4a", 0.131, 0.4135, 0.0091], ["S", "4a", 0.1463, 0.1262, 0.8985], ["S", "4a", 0.482, 0.2425, 0.6287], ["O", "4a", 0.4747, 0.023, 0.3174]]}}, "measured": ["Measured at 93 K: a = 7.617 Å, b = 9.230 Å, c = 7.050 Å and β = 115.92° (Tersago et al., Dalton transactions, 2007; COD 7005890). The relaxed volume is 2.6% smaller. In the measured cell, the relaxed fractional coordinates put every atom within 0.07 Å of its measured place."], "notes_on_the_results": {"notes": ["The strongest bonds, judged by their lengths, form separate N₂S₃O groups, and the shortest contact between those is S–O at 2.77 Å.", "The formation energy is relative to N₂ molecules, orthorhombic S₈ and O₂ molecules.", "No moments survive from a start with parallel spins.", "The band gap is indirect, from the zone-boundary point k = (0, 1, 0) to Γ. The least direct gap lies at a point near k = (0, 0.64, 0). Here k is in the reciprocal axes of the conventional cell."]}, "run_times": {"relaxation_and_ground_state": ["r²SCAN+rVV10 single point (12 atoms, 45 k-points, spin-polarised): 18 s on 4 vCPUs (Intel Xeon).", "r²SCAN+rVV10 relaxation, 2 runs (12 atoms): 16 s (180 k-points, 2 steps) and 31 s (45 k-points, 14 steps) on 4 vCPUs.", "r²SCAN+rVV10 single point with band energies, 2 runs (12 atoms, 45 k-points): 16 s (bands at 29 k-points) and 34 s (bands at 116 k-points) on 4 vCPUs (Intel Xeon).", "Together these used 7.7 vCPU-minutes."]}}